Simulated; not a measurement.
{"formula": "Cu2AuAlSe4", "space_group": "I-42m", "property": "band gap", "method": {"name": "HSE06, without phonons or spin–orbit coupling", "program": "dft", "known_error": "In our tests HSE06 closed several narrow gaps, of up to 0.3 eV, and an optical one of 0.75 eV. A zero can also be false where the real crystal has a lower symmetry."}, "notes": ["The calculation keeps the crystal's symmetry, so it could miss a gap that needs orbitals or charges to order, or atoms to pair."], "values": {"band_gap_eV": 0.0, "band_gap_with_spin_orbit_eV": null}, "structure": {"cell": {"a": 5.673, "c": 11.023}, "sites": [["Cu", "4d", 0, 0.5, 0.25], ["Au", "2a", 0, 0, 0], ["Al", "2b", 0, 0, 0.5], ["Se", "8i", 0.2377, 0.2377, 0.3677]], "relaxed_in": "r²SCAN", "starting_structure": "a calculated one from the Alexandria database"}, "ground_state": {"method": "r²SCAN", "program": "dft", "energy_above_hull_meV_per_atom": 79, "band_gap_eV": 0.0, "band_gap_with_spin_orbit_eV": 0.0, "magnetic_order": "none"}, "notes_on_the_results": {"notes": ["HSE06 with spin–orbit coupling wasn't run, since so plain a metal would have no gap with it either."]}, "run_times": {"this_property": ["HSE06 single point with band energies (8 atoms, 5×5×5 k-mesh, bands at 8 k-points): 34 s on 16 vCPUs (AMD EPYC).", "HSE06 single point (8 atoms, 5×5×5 k-mesh): 21 s on 16 vCPUs (AMD EPYC).", "Together these used 15 vCPU-minutes."]}}